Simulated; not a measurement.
{"formula": "CuBr3", "space_group": "P-1", "property": "electric field gradients and quadrupole couplings", "method": {"name": "r²SCAN+rVV10", "program": "dft", "known_error": "In our tests on 74 crystals, 83 quadrupole couplings of various elements lay typically 10% from the measured ones, and within 25% four times in five, though small ones can be far off."}, "notes": ["The gradients are for atoms at rest. Vzz is the tensor's principal value of largest size. A coupling is the size of eQVzz/h, for the isotope's tabulated quadrupole moment Q (Stone, IAEA, INDC(NDS)-0833, 2021). A site's number counts its element's sites in the structure's order."], "caution": "The crystal's structure or ground state is in some doubt; see the notes after the results.", "values": {"sites": {"Cu": {"Vzz_1e21_V_per_m2": -10.2, "asymmetry": 0.14, "Vzz_axis": "at 88° to its shortest bond (to Br)", "isotope": "63Cu", "quadrupole_coupling_size_MHz": 54.0, "highest_NQR_line_MHz": 27.1}, "Br1": {"Vzz_1e21_V_per_m2": 47.0, "asymmetry": 0.13, "isotope": "79Br", "quadrupole_coupling_size_MHz": 351, "highest_NQR_line_MHz": 176}, "Br2": {"Vzz_1e21_V_per_m2": -38.6, "asymmetry": 0.33, "isotope": "79Br", "quadrupole_coupling_size_MHz": 288, "highest_NQR_line_MHz": 147}, "Br3": {"Vzz_1e21_V_per_m2": 60.9, "asymmetry": 0.48, "isotope": "79Br", "quadrupole_coupling_size_MHz": 454, "highest_NQR_line_MHz": 236}}}, "structure": {"cell": {"a": 5.94, "b": 6.365, "c": 6.3, "alpha": 111.89, "beta": 84.87, "gamma": 105.58}, "sites": [["Cu", "2i", 0.0248, 0.3264, 0.1517], ["Br", "2i", 0.208, 0.9785, 0.754], ["Br", "2i", 0.2583, 0.6625, 0.0882], ["Br", "2i", 0.2857, 0.349, 0.4193]], "relaxed_in": "r²SCAN+rVV10", "starting_structure": "a calculated one from the Alexandria database"}, "ground_state": {"method": "r²SCAN+rVV10", "program": "dft", "energy_above_hull_meV_per_atom": 62, "magnetic_order": "none"}, "notes_on_the_results": {"notes": ["By Löwdin's projections, Cu's d orbitals hold 9.53 electrons, and dxy + dx²−y² − (dxz + dyz)/2 − dz² is −0.42, with z along the axis of Vzz. These counts move charge from anions to cations, so they compare only between sites with like neighbours, and to about 0.03 electron. A positive imbalance makes Vzz more positive, but uneven p orbitals, which aren't counted, often outweigh it.", "At Br1, Br2 and Br3, a coarser mesh of k-points may change the gradient by up to a quarter, or by 0.04 × 10²¹ V/m² where it is small.", "The remaining notes are on the crystal's structure and ground state.", "Another structure of this formula, one from Alexandria in space group P-1 too but with its atoms arranged differently, lies 15 meV per atom below the crystal.", "The ground state's bands, in r²SCAN+rVV10, touch or overlap only slightly, and that functional can close a real gap."]}, "run_times": {"this_property": ["r²SCAN+rVV10 single point with electric field gradients, 2 runs (8 atoms): 33 s (880 k-points) and 70 s (1,950 k-points) on 16 vCPUs (Intel Xeon).", "r²SCAN+rVV10 single point (8 atoms, 432 k-points): 26 s on 16 vCPUs (Intel Xeon).", "Together these used 34 vCPU-minutes."]}}